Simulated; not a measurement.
{"formula": "Sc4GeAsS2", "space_group": "P2/m", "property": "plasma frequency and Fermi velocity", "method": {"name": "r²SCAN", "program": "The DFT code and BoltzTraP2 26.3.1", "known_error": "In our tests on 28 metals, its plasma frequencies missed the measured ones by 13% in the median and were mostly too high, most of all in the magnets Fe and FeSn, at 1.7 and 2.6 times the measured."}, "notes": ["BoltzTraP2 interpolated the bands from 950 irreducible k-points. The sums over the Fermi surface are at 300 K, without spin–orbit coupling. The plasma frequency is Drude's, unscreened. All electrons are taken to have one mean free path λ, which isn't calculated. Correlations that make electrons heavier are left out."], "structure": {"cell": {"a": 6.573, "b": 3.79, "c": 6.581, "beta": 109.41}, "sites": [["Sc", "2m", 0.2477, 0, 0.7519], ["Sc", "2n", 0.2476, 0.5, 0.2488], ["Ge", "1a", 0, 0, 0], ["As", "1e", 0.5, 0.5, 0], ["S", "1f", 0, 0.5, 0.5], ["S", "1g", 0.5, 0, 0.5]], "relaxed_in": "r²SCAN", "starting_structure": "a calculated one from the Alexandria database"}, "values": {"plasma_frequency_eV": 3.9, "rms_fermi_velocity_1e5_m_per_s": 6.87, "resistivity_times_mean_free_path_1e-16_ohm_m2": 22.3, "lowest_plasma_frequency_eV": 3.88, "highest_plasma_frequency_eV": 3.93, "resistivity_times_mean_free_path_along_best_axis_1e-16_ohm_m2": 21.9, "resistivity_times_mean_free_path_along_worst_axis_1e-16_ohm_m2": 22.9}, "ground_state": {"method": "r²SCAN", "program": "dft", "energy_above_hull_meV_per_atom": 10, "magnetic_order": "none"}, "notes_on_the_results": {"notes": ["The plasma frequency is 3.93 eV along b, 3.90 along a and 3.88 normal to the ab plane, with a root mean square of 3.90. On their own k-mesh, these sums have 0.24 states per eV and atom at the Fermi level.", "The resistivity times λ is 21.9 × 10⁻¹⁶ Ω m² along b, 22.2 at 12° from the normal to the bc plane and 22.9 at 12° from c, with a harmonic mean of 22.3."]}, "run_times": {"this_property": ["r²SCAN single point with band energies, 5 runs (8 atoms, 288 k-points): from 9 s (bands at 134 k-points) to 17 s (bands at 950 k-points) on 16 vCPUs (AMD EPYC), summing to 61 s.", "BoltzTraP2, band interpolation and Boltzmann transport, 3 runs (8 atoms, 5 bands): from 5 s (134 irreducible k-points) to 6 s (950 irreducible k-points) on 4 vCPUs (AMD EPYC), summing to 16 s.", "Together these used 17 vCPU-minutes."]}}